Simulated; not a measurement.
{"formula": "EuMn2As2", "space_group": "P-3m1", "property": "plasma frequency and Fermi velocity", "method": {"name": "r²SCAN", "program": "The DFT code and BoltzTraP2 26.3.1", "known_error": "In our tests on 28 metals, its plasma frequencies missed the measured ones by 13% in the median and were mostly too high, most of all in the magnets Fe and FeSn, at 1.7 and 2.6 times the measured."}, "notes": ["BoltzTraP2 interpolated the bands from 604 irreducible k-points. The sums over the Fermi surface are at 300 K, without spin–orbit coupling. The plasma frequency is Drude's, unscreened. All electrons are taken to have one mean free path λ, which isn't calculated. Correlations that make electrons heavier are left out.", "r²SCAN puts europium's filled 4f states too high, so the real crystal may be a semiconductor, with no Fermi surface.", "These are the figures of the magnetic order that is given, and can change much with that order.", "The remaining notes are on the crystal's structure and ground state.", "r²SCAN can make the volume of a compound of divalent Eu 5% too small.", "r²SCAN can give a metal moments that are too large, or that the real one lacks, and can choose the wrong order.", "r²SCAN's large moments on Mn made several metals' volumes over 5% too large in our tests."], "caution": "Some of these results are doubtful; see the notes after them.", "structure": {"cell": {"a": 4.256, "c": 7.079}, "sites": [["Eu", "1a", 0, 0, 0], ["Mn", "2d", "1/3", "2/3", 0.3804], ["As", "2d", "1/3", "2/3", 0.7361]], "relaxed_in": "r²SCAN", "starting_structure": "a calculated one from the Materials Project"}, "values": {"plasma_frequency_eV": 0.74, "rms_fermi_velocity_1e5_m_per_s": 1.86, "resistivity_times_mean_free_path_1e-16_ohm_m2": 175, "lowest_plasma_frequency_eV": 0.59, "highest_plasma_frequency_eV": 0.8, "resistivity_times_mean_free_path_along_best_axis_1e-16_ohm_m2": 152, "resistivity_times_mean_free_path_along_worst_axis_1e-16_ohm_m2": 252, "spin_polarisation_of_current_percent": 94}, "ground_state": {"method": "r²SCAN", "program": "dft", "energy_above_hull_meV_per_atom": 0, "magnetic_order": "ferrimagnetic", "kind_of_order_is_decided_in_this_method": false}, "notes_on_the_results": {"notes": ["The plasma frequency is 0.80 eV in the ab plane and 0.59 along c, with a root mean square of 0.74.", "The resistivity times λ is 152 × 10⁻¹⁶ Ω m² in the ab plane and 252 along c, with a harmonic mean of 175.", "The mean plasma frequency is 0.73 eV for the majority spin and 0.12 eV for the minority spin, which add in squares. In these sums the two spins have 0.13 and 0.01 states per eV and atom, with root-mean-square velocities of 1.89 and 1.28 × 10⁵ m/s. With one relaxation time, the current's spin polarisation is 94%, in favour of the majority spin.", "In this method it has few carriers, whose number rests on a slight overlap of the bands, so these figures are only rough.", "The remaining notes are on the crystal's structure and ground state.", "The magnetic order is undecided, since the lowest states are too close to rank with confidence.", "In its magnetic order, a distortion shifts atoms by up to 0.02 Å, which is averaged out in the structure that is given.", "r²SCAN puts europium's filled 4f states too high, which often closes a gap, and then makes its magnetic order unreliable. In that functional the crystal's electrons nearly fill whole bands, so the real one may well be a semiconductor."]}, "run_times": {"this_property": ["r²SCAN single point with band energies, 5 runs (5 atoms, 1,176 k-points, spin-polarised): from 17 s (bands at 94 k-points) to 38 s (bands at 604 k-points) on 16 vCPUs (AMD EPYC), summing to 2.2 min.", "BoltzTraP2, band interpolation and Boltzmann transport, 3 runs (5 atoms, 11 bands): from 4 s (94 irreducible k-points) to 6 s (604 irreducible k-points) on 4 vCPUs (AMD EPYC), summing to 15 s.", "Together these used 36 vCPU-minutes."]}}